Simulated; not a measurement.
{"formula": "BaRuO3", "space_group": "R-3m", "property": "relaxed structure and ground state", "method": {"name": "r²SCANh", "program": "dft", "in_general": "The crystal is relaxed with density functional theory in a plane-wave PAW code, using r²SCANh, a hybrid of r²SCAN with a tenth of exact exchange, with spin. DFT starts from a learned potential's guess (PET-MAD or PET-OMat) where that lies near the starting structure, and from the starting structure too where the guess goes far. A few collinear magnetic orders are tried wherever a moment survives, and the relaxation keeps the starting symmetry unless such an order lowers it. All this is at 0 K, for perfectly ordered crystals, without zero-point energy, spin–orbit coupling, a Hubbard U or long-range dispersion forces. Here r²SCAN relaxes each crystal first and searches its magnetic orders. r²SCANh then relaxes it again on a coarser k-mesh, and its energy is corrected to the usual mesh by the change that r²SCAN shows between the two. That leaves an error of about 2 meV per atom in an insulator, and up to 20 in a metal. Where both functionals give a crystal no moments and a gap of over 0.15 eV, and r²SCAN shows that the coarser mesh displaces its structure, that is corrected in the same way."}, "structure": {"cell": {"a": 5.748, "c": 21.592}, "sites": [["Ba", "3a", 0, 0, 0], ["Ba", "6c", 0, 0, 0.2189], ["Ru", "3b", 0, 0, 0.5], ["Ru", "6c", 0, 0, 0.3841], ["O", "9e", 0.5, 0, 0], ["O", "18h", 0.1556, 0.8444, 0.5606]], "relaxed_in": "r²SCANh", "starting_structure": "a calculated one from the Materials Project", "before_relaxation": {"space_group": "R-3m", "cell": {"a": 5.795, "c": 21.589}, "sites": [["Ba", "3a", 0, 0, 0], ["Ba", "6c", 0, 0, 0.2179], ["Ru", "3b", 0, 0, 0.5], ["Ru", "6c", 0, 0, 0.3831], ["O", "9e", 0.5, 0, 0], ["O", "18h", 0.156, 0.844, 0.5585]]}}, "values": {"volume_Å3_per_atom": 13.73, "density_g_per_cm3": 6.93, "formation_energy_eV_per_atom": -2.042, "band_gap_eV": 1.2, "least_direct_gap_eV": 1.29, "magnetic_order": "antiferromagnetic", "net_spin_moment_μB_per_formula_unit": 0.0, "largest_atomic_spin_moment_μB": 1.18}, "notes_on_the_results": {"notes": ["Relaxed BaRuO₃: space group R-3m, 15 atoms in the primitive cell, 13.73 Å³ per atom, 6.93 g/cm³", "Neighbours: Ba1 has 12 O (6 at 2.87 and 6 at 2.89 Å) [BaO₁₂ cuboctahedron]. Ba2 has 12 O (6 at 2.88, 3 at 2.98 and 3 at 3.01 Å) [BaO₁₂ anticuboctahedron]. Ru1 has 6 O at 2.03 Å and 2 Ru at 2.50 Å [RuO₆ octahedron, angles 83 to 97°]. Ru2 has 6 O (3 at 1.96 and 3 at 1.99 Å) and 1 Ru at 2.50 Å [RuO₆ octahedron]. O1 has 2 Ru at 1.99 Å (180° apart) and 4 Ba (2 at 2.87 and 2 at 2.98 Å). O2 has 2 Ru at 1.96 and 2.03 Å (78° apart) and 4 Ba (2 at 2.88, 1 at 2.89 and 1 at 3.01 Å). The shortest Ba–Ru distance is 3.50 Å.", "Formation energy: −2.042 eV per atom, from bcc Ba (space group Im-3m), hcp Ru (space group P6_3/mmc) and O₂ molecules.", "Magnetism: antiferromagnetic, with no net moment. Spins are opposed in all of the Ru2–Ru2 pairs at 3.98 Å and in all at 5.00 Å. The spins form alternating (001) layers, 2.2 to 5.0 Å apart. The pairs that O bridges at over 140° are Ru–O–Ru at 3.98 Å (180°), all opposed. The moments within atomic spheres, whose radii are about 0.4 of each atom's shortest bond and so grow with it, are Ru2 ±1.18, O2 ±0.10 μB. r²SCAN's lowest order has no gap, and this order is the lowest with opposed spins that a search in r²SCAN with a U found. r²SCANh didn't give both parallel and opposed spins in states that can be compared, so no energy between orders is given.", "r²SCAN had relaxed the crystal to 13.81 Å³ per atom.", "Band gap (r²SCANh): 1.20 eV, indirect, from a point near k = (0, 0.38, 0.7) to the zone-boundary point k = (0.5, 0, 0.5). The least direct gap is 1.29 eV, at a point near k = (0, 0.38, 0.7). On this structure r²SCAN's gap is 0.38 eV, from Γ to the zone-boundary point k = (0.5, 0, 0.5), and its least direct gap is 0.50 eV. Here k is in the reciprocal axes of the conventional cell."]}, "run_times": {"this_calculation": ["r²SCAN single point, 24 runs: from 10 s (15 atoms, 100 k-points, spin-polarised, light settings) to 69 s (15 atoms, 500 k-points, spin-polarised) on 4 vCPUs, summing to 10 min.", "r²SCAN single point, 11 runs (spin-polarised): from 7 s (15 atoms, 108 k-points, light settings) to 36 s (15 atoms, 486 k-points) on 16 vCPUs, summing to 3.1 min.", "r²SCAN relaxation, 2 runs (15 atoms, spin-polarised): 27 s (196 k-points, 6 steps) and 2.5 min (96 k-points, 15 steps) on 4 vCPUs (AMD EPYC 9R45).", "r²SCAN relaxation, 4 runs (spin-polarised): from 4 s (15 atoms, 486 k-points, 2 steps) to 5 s (30 atoms, 108 k-points, 6 steps) on one H100 GPU, summing to 20 s.", "r²SCAN relaxation, 2 runs (15 atoms, spin-polarised): 18 s (108 k-points, 6 steps) and 26 s (196 k-points, 5 steps) on 16 vCPUs (AMD EPYC).", "r²SCAN single point, 2 runs (spin-polarised): 25 s (30 atoms, 50 k-points, light settings) and 38 s (15 atoms, 108 k-points) on 4 vCPUs.", "r²SCAN single point, 3 runs (15 atoms, 500 k-points, spin-polarised): 35 to 40 s each on 16 vCPUs (Intel Xeon), summing to 1.9 min.", "r²SCAN+U single point, 5 runs (15 atoms, spin-polarised): from 18 s (50 k-points) to 3.1 min (108 k-points, light settings) on 4 vCPUs (AMD EPYC), summing to 6.3 min.", "r²SCAN+U single point, 3 runs (30 atoms, spin-polarised, light settings): from 34 s (49 k-points) to 4.8 min (54 k-points) on 16 vCPUs (AMD EPYC), summing to 6.8 min.", "r²SCAN+U search for the lowest filling of the orbitals, 2 runs (15 atoms, 16 k-points, spin-polarised, light settings): 2.6 to 4.0 min each on 4 vCPUs (AMD EPYC).", "r²SCAN+U single point, 11 runs (15 atoms): from 8 s (108 k-points, light settings) to 2.1 min (108 k-points, spin-polarised, light settings) on 4 vCPUs (AMD EPYC), summing to 7.5 min.", "r²SCAN+U single point, 6 runs (spin-polarised): from 28 s (30 atoms, 49 k-points, light settings) to 3.0 min (15 atoms, 196 k-points) on 16 vCPUs, summing to 8.4 min.", "r²SCANh single point, 6 runs (15 atoms, 108 k-points, spin-polarised): 2.9 to 23 min each on 16 vCPUs (AMD EPYC), summing to 79 min.", "PBEsol+U single point, 19 runs (15 atoms, spin-polarised): from 5 s (15 k-points) to 27 s (16 k-points) on 4 vCPUs, summing to 3.8 min.", "PBEsol+U search for the lowest filling of the orbitals, 5 runs (15 atoms, spin-polarised, light settings): from 50 s to 4.2 min (both of those: 15 k-points) on 4 vCPUs, summing to 12 min.", "PBEsol+U single point, 3 runs (15 atoms, 16 k-points, spin-polarised): 14 to 30 s each on 4 vCPUs, summing to 61 s.", "r²SCANh single point, with its SCF unconverged, 6 runs (15 atoms, 108 k-points, spin-polarised): 80 s to 4.9 min each on 16 vCPUs, summing to 20 min.", "r²SCANh single point, 2 runs (15 atoms, spin-polarised): 48 s (49 k-points) and 5.2 min (108 k-points) on 16 vCPUs.", "r²SCANh relaxation, 3 runs (15 atoms, 108 k-points, spin-polarised): from 16 min (7 steps) to 28 min (5 steps) on 16 vCPUs (Intel Xeon), summing to 70 min.", "r²SCANh relaxation (15 atoms, 108 k-points, spin-polarised, 6 steps): 3.0 min on 16 vCPUs (AMD EPYC).", "r²SCAN single point with band energies, 3 runs (15 atoms, 500 k-points, spin-polarised): from 32 s (bands at 19 k-points) to 52 s (bands at 91 k-points) on 16 vCPUs (Intel Xeon), summing to 2.0 min.", "r²SCANh single point with band energies (15 atoms, 49 k-points, bands at 3 k-points, spin-polarised): 85 s on 16 vCPUs (Intel Xeon).", "Together these used 57 vCPU-hours and 20 s of an H100."]}}